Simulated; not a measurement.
{"formula": "Hf2N2S", "space_group": "P-3m1", "property": "point defect", "of": {"defect": "F on S's site"}, "method": {"name": "HSE06 supercell at one k-point, with the atoms held where r²SCAN left them after a search in PBEsol, and corrected for its size", "program": "VASP 6.6.1, with our DFT code for the band gap and the permittivities, and pydefect 0.10.1 for the correction"}, "notes": ["Charges from +1 to −1 were calculated, in a supercell of 60 atoms whose images lie 9.6 Å apart. There, at one mean-value k-point, away from Γ, VASP relaxed eleven defect structures with PBEsol, and then, with r²SCAN, the best at each charge that the defect held. A relaxation stops, often at its first step in the second functional, once it is predicted to gain under 4 meV more in the first or 8 meV in the second, and that gain is counted. One that runs out of steps may have up to 50 meV left. The size correction (after Kumagai and Oba) uses a static permittivity of 21 to 25 by axis.", "Only the nearest neighbours are listed, so longer bonds may be left out.", "A shallow level's depth isn't the hybrid's own, since the model takes its mass and permittivity from the study in r²SCAN.", "The remaining notes are on the crystal's structure and ground state.", "A real form can lie above another if it is made at high pressure or temperature. DFT can also misrank two forms, as r²SCAN puts rutile above anatase, and hcp Co above bcc.", "The gap in r²SCAN is typically 20 to 30% too narrow, by our tests."], "caution": "Some of these results are doubtful; see the notes after them.", "values": {"host_band_gap_eV": 1.76, "stable_charges": [1, 0], "transition_levels": [{"charges": "+1/0", "above_valence_band_eV": 1.75, "below_conduction_band_eV": 0.01, "kind": "shallow donor"}]}, "structure": {"cell": {"a": 3.579, "c": 6.418}, "sites": [["Hf", "2d", "1/3", "2/3", 0.2966], ["N", "2d", "1/3", "2/3", 0.6342], ["S", "1a", 0, 0, 0]], "relaxed_in": "r²SCAN", "starting_structure": "a calculated one from the Materials Project"}, "ground_state": {"method": "r²SCAN", "program": "our DFT code", "energy_above_hull_meV_per_atom": 15, "magnetic_order": "none"}, "notes_on_the_results": {"notes": ["VASP then ran HSE06 on two of the defect's structures and on the perfect cell, with the atoms held. Those are the states that were stable in r²SCAN or might become so, and the hybrid hasn't tested any other charge. The valence-band top is the perfect cell's highest level, moved by r²SCAN's step from its k-point to the true top, and the gap of 1.8 eV is HSE06's by our DFT code. These values leave out spin–orbit coupling, which hardly changes the ground state's gap.", "As the Fermi level rises through the gap, the defect's charge goes from +1 to 0. (+1/0) is shallow: no deeper state of its electron was found, and a hydrogen-like model with a calculated band mass of 0.44 free-electron masses binds it by roughly 0.012 eV. No negative state was found to be stable in the gap.", "Counting from the valence-band top, the study from r²SCAN's energies, in the same gap, has (+1/0) shallow, about 0.012 eV from the conduction-band bottom by a hydrogen-like model.", "At a charge of +1, it has 4 Hf at 2.57 to 3.11 Å and 5 N at 2.74 to 3.10 Å, where S had 6 Hf at 2.81 Å and 6 N at 3.13 Å (of which 2 Hf are now 3.17 Å away and 1 N is now 3.43 Å away), and lies 0.4 Å off the site.", "In HSE06 some of the charge is in a band at a charge of 0, so that state is left out.", "At a charge of −1 the extra electrons spread widely from each of the search's usual starting structures that settled in PBEsol, whose conduction band lies too low. So four distorted starting structures were relaxed again at a k-point where that band lies 0.19 eV higher. None gave a settled structure with those electrons localised in the gap. A DX centre isn't ruled out.", "These further numbers aren't settled. A state at a charge of 0 isn't counted, since some of the charge is in a band. If it is counted, then by HSE06's own states, at +1 and 0, (+1/0) lies 0.38 eV inside the conduction band. The energy of so spread an electron depends on the cell. At its one k-point, the perfect crystal's lowest empty level lies 0.77 eV above the conduction-band bottom, and the electron gains up to 0.15 eV by exchange with itself.", "The remaining notes are on the crystal's structure and ground state.", "The crystal lies 15 meV per atom above another structure of this formula, one built by analogy with a form of Zr₂N₂S, in space group P6_3/mmc."], "on_the_method": {"known_error": "Twenty donors' levels were 0.13 eV from measured ones on average, but the eight deeper than 0.1 eV were 0.3 off and the worst 1.2."}}, "run_times": {"this_property": ["Our DFT code, r²SCAN single point (5 atoms, 196 k-points): 5 s on 4 vCPUs (AMD EPYC).", "Our DFT code, HSE06 single point (5 atoms, 243 k-points): 13 s on 16 vCPUs (AMD EPYC).", "Our DFT code, r²SCAN single point with band energies (5 atoms, 320 k-points, bands at 4 k-points): 5 s on 4 vCPUs (AMD EPYC).", "Our DFT code, r²SCAN DFPT Γ-point phonons, permittivity and Born charges with their ground state (5 atoms, 243 k-points, further k-points of its own for the field's response): 32 s on 4 vCPUs (AMD EPYC).", "pydefect, finite-size charge corrections, 10 runs: 2 to 3 s each on 4 vCPUs (AMD EPYC), summing to 21 s.", "Its runs, timed or not, include those on the perfect crystal, and the semilocal search for the defect's structures."]}}